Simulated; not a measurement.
{"formula": "IrCu2", "space_group": "C2/m", "property": "orbital make-up of the electronic states", "method": {"name": "r²SCAN, with Löwdin's projections of the states", "program": "our DFT code", "known_error": "In our tests on 61 crystals, our DFT code and VASP agreed within 0.05 eV on a centre and 1 point on a share nine times in ten, but another choice of orbitals often changes a share by 10 to 60% of itself, and typically moves a centre by 0.1 eV, or by 0.3 for an early metal's d and 0.7 for a metal's p."}, "notes": ["Our DFT code projects the states on free atoms' orbitals, made orthogonal by Löwdin's method, and our own script averages over energy, so counts and shares are approximate.", "A shell's centre is the mean energy of the middle 80% of its filled states, over all its element's atoms, and its marks are the means around their 10% and 90% points. Its count includes its share of the bonds, so a formally empty shell has one too.", "Energies are from the Fermi level, and states are counted down to −12 eV. A shell may have gaps between its marks, so its centre is a mean and needn't be a level. Weight in a distant band can pull a mark far out, and the centre too.", "Densities of states are of both spins, and are converged to about 5%, except beside narrow peaks and in dips. Those at the Fermi level are averaged over about 0.1 eV, so beside a steep edge they take in its tail.", "The rest of the states lies in shells that aren't named, such as most elements' outer s, or in no orbital, as between the atoms. Most metals' empty p shells aren't projected on, so their neighbours' counts and shares take in part of that weight.", "These states are calculated without spin–orbit coupling, which would split Ir 5d."], "values": {"filled_shells": {"Ir 5d": {"electrons_per_atom": 8.0, "centre_eV": -3.58, "lower_mark_eV": -6.3, "upper_mark_eV": -0.7}, "Cu 3d": {"electrons_per_atom": 9.8, "centre_eV": -2.86, "lower_mark_eV": -4.5, "upper_mark_eV": -1.5}}, "states_at_the_fermi_level_per_eV_per_atom": 0.52, "mean_states_per_eV_per_atom_in_ranges_from_the_fermi_level": {"−1.5 to 0 eV": 0.85, "−0.3 to 0 eV": 0.57, "0 to 0.3 eV": 0.5, "0 to 1.5 eV": 0.45}, "shares_at_the_fermi_level_percent": {"Ir 5d": 62, "Cu 3d": 20, "the rest": 18}, "states_at_the_fermi_level_per_eV_per_atom_of_its_element": {"Ir 5d": 0.96, "Cu 3d": 0.16}}, "structure": {"cell": {"a": 8.706, "b": 2.694, "c": 7.072, "beta": 114.49}, "sites": [["Ir", "4i", 0.1607, 0, 0.072], ["Cu", "4i", 0.1708, 0, 0.5883], ["Cu", "4i", 0.4929, 0, 0.7262]], "relaxed_in": "r²SCAN", "starting_structure": "a calculated one from the Alexandria database"}, "ground_state": {"method": "r²SCAN", "program": "our DFT code", "energy_above_hull_meV_per_atom": 48, "magnetic_order": "none"}, "notes_on_the_results": {"notes": ["Within 1.5 eV of the Fermi level the density of states, per eV and atom and averaged over about 0.1 eV, is highest (1.26) at the lower end of that range. Within 1.5 eV of the Fermi level it is lowest (0.34) at the upper end of that range."]}, "run_times": {"this_property": ["Our DFT code, r²SCAN single point with density of states (6 atoms, 14×14×14 k-mesh, 26×26×26 k-mesh for the density of states): 79 s on 16 vCPUs (AMD EPYC)."]}}